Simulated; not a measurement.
{"formula": "K2PuSbS4", "space_group": "P2/m", "property": "magnetic ground state among collinear orders", "method": {"name": "r²SCAN+rVV10", "program": "dft", "known_error": "On compounds of Ce, Yb and the actinides in our tests, it told rightly whether a magnet has a net moment or is an antiferromagnet in 29 of 41, and gave moments to 30 of 43 that have no magnetic order."}, "notes": ["The moments are spins alone, and a site's is that within a sphere whose radius is about 0.4 of its atom's shortest bond.", "A label such as S1 counts that element's sites, in the structure's order.", "The values with spin–orbit coupling rest on a further run, with no atom moved and the spins started along c. All the others leave it out. A small change in an actinide's spin doesn't show that the coupling matters little.", "A partly filled 5f shell has several states in r²SCAN, and a calculation can end in one that is up to 0.1 eV per atom above the lowest, with another gap and another ranking of the magnetic orders.", "The moments on plutonium are the spins alone, without the orbital moment, which opposes the spin and is usually as large or larger. The real moments on plutonium, and their order, may be quite different, or they may vanish. With five 5f electrons plutonium's real moment is about 1 μB at most, and with six it is zero, so a larger spin here doesn't mean a larger real moment.", "r²SCAN puts the filled 5f levels of plutonium too high and the empty ones too low, so the real gap may be much wider than r²SCAN's.", "With spin–orbit coupling a gap in r²SCAN+rVV10 is usually too narrow, so it needn't be nearer the real one than the gap without."], "caution": "Some of these results are doubtful; see the notes after them.", "structure": {"cell": {"a": 7.101, "b": 4.097, "c": 7.596, "beta": 107.96}, "sites": [["K", "1a", 0, 0, 0], ["K", "1e", 0.5, 0.5, 0], ["Pu", "1f", 0, 0.5, 0.5], ["Sb", "1g", 0.5, 0, 0.5], ["S", "2m", 0.2377, 0, 0.7066], ["S", "2n", 0.266, 0.5, 0.2937]], "relaxed_in": "r²SCAN+rVV10", "starting_structure": "a calculated one from the Alexandria database"}, "values": {"magnetic_order": "antiferromagnetic", "kind_of_order_is_decided_in_this_method": true, "net_moment_μB_per_formula_unit": 0.0, "site_moments_μB": {"Pu": [4.73, -4.73], "S1": [0.04, -0.04]}, "with_spin_orbit": {"sizes_of_spin_moments_μB": {"Pu": 4.54}}, "without_it_on_the_same_k_points": {"sizes_of_spin_moments_μB": {"Pu": 4.73}}, "list_of_orders": [{"order": "the ground state's order (spins opposed in none of the Pu–Pu pairs at 4.10 Å, all at 7.10 Å and none at 7.60 Å)", "energy_meV_per_magnetic_atom": -1.4}, {"order": "spins opposed in none of the Pu–Pu pairs at 4.10 Å, all at 7.10 Å and all at 7.60 Å", "energy_meV_per_magnetic_atom": -1.2}, {"order": "spins opposed in all of the Pu–Pu pairs at 4.10 Å, all at 7.10 Å and all at 7.60 Å", "energy_meV_per_magnetic_atom": -1.0}, {"order": "spins opposed in all of the Pu–Pu pairs at 4.10 Å, all at 7.10 Å and none at 7.60 Å", "energy_meV_per_magnetic_atom": -1.0}, {"order": "parallel spins", "energy_meV_per_magnetic_atom": 0}]}, "ground_state": {"method": "r²SCAN+rVV10", "program": "dft", "energy_above_hull_meV_per_atom": 27}, "notes_on_the_results": {"notes": ["By their coarse meshes of k-points, the list's energies can be several meV off.", "Spins are parallel out to 4.10 Å, and opposed in all of the Pu–Pu pairs at 7.10 Å and in none at 7.60 Å. The spins form alternating (100) layers, 6.8 Å apart.", "This is the lowest state found from eight collinear starts. The list's distances and energies, per Pu, are from rougher runs with fewer k-points, on the structure relaxed from parallel spins. With the full k-points, and relaxed only where that promised a gain, this state lies 1.4 meV per Pu below parallel spins. Relaxing this order promised next to no gain, so its structure is the one to which the parallel start relaxed. The list leaves out further states, from −0.9 up."]}}